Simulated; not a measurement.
{"series": "Wet etching by peracetic acid, as an oxidant, with 3 further water molecules: MF₂ with two M′H₃ groups, one of which leaves", "what_changes": "the elements M and M′", "about": "These values are gathered from the members' own records, and the series may have further members that aren't given here. A pair of members is compared in the methods that have both. The methods disagree on it if two put it in opposite orders, each by more than any stated margin, and it's otherwise too close to tell if one is within that margin. Signs are counted likewise. A percentage is null where the mean size is within the margin. Agreement between methods doesn't show that they're right.", "quantities": [{"quantity": "the free-energy barrier at 25 °C, in kJ/mol, as the largest rise from the separate reactants, their complex or an intermediate", "methods_and_checks": ["Each cluster is a free molecule, whose name gives the bond that breaks after a dash, or as atoms 1 and 2 of its SMILES, and one step's rate isn't a film's etch rate. The functionals' values are def2-TZVPD single points by PySCF 2.15.1, in SMD water unless another continuum is named, on B3LYP-D4's structures, which a learned potential proposed, and with B3LYP-D4's vibrations. Any CCSD(T) is Psi4 1.11's DLPNO, with MP2's correction to the basis limit and ωB97M-V's solvation. The separate reactants are the cluster alone, and the etchant with its waters, each at 1 mol/L but for water, which is pure. Every method's barrier is along the path whose top is the lowest found by ωB97M-V, though it may start from a minimum beside that path, and every method's highest free energy is on that same path, which needn't be the lowest by the other methods. These calculations missed their check against measurements. ωB97M-V's barriers are 13 kJ/mol (17%) off on average for molecules in water, and order 49 of 53 clearly different pairs rightly, but its differences are about as far off as the measured ones are large. Against films' etch rates it's 27 kJ/mol (30%) off for Si, Ge and their compounds, and 44 (54%) too low for metals' oxides. It orders only 24 of 35 clear pairs of films rightly, and wrongly makes nitride faster than silica in dilute HF, and Ge slower than Si in H₂O₂.", "In our oxidations by peroxides, ωB97M-V is on average 14 kJ/mol (about 12% of the barrier) above CCSD(T) at 100 highest saddles whose O–O is over 1.7 Å, by up to 49, but on average level with it at 292 shorter ones. So a barrier with a long O–O is probably too high, and its choice between two mechanisms with unlike O–O lengths is unreliable.", "The products' complex is the lowest oxidised form that was found, which may lie further steps beyond the last saddle."], "members": [{"member": "Si(SiH₃)F₂–SiH₃", "note": "Oxidation in several steps.", "ωB97M-V": 58.2, "PBE0-D3(BJ)": 45.7, "r²SCAN-D4": 28.0, "LC-ωPBE-D3(BJ)": 74.0, "CCSD(T)": 60.0, "ωB97M-V in C-PCM": 72.2}, {"member": "Ge(SiH₃)F₂–SiH₃", "note": "Oxidation in several steps.", "ωB97M-V": 63.4, "PBE0-D3(BJ)": 66.7, "r²SCAN-D4": 61.3, "LC-ωPBE-D3(BJ)": 94.9, "ωB97M-V in C-PCM": 74.1}, {"member": "Ge(GeH₃)F₂–GeH₃", "note": "Oxidation in several steps.", "ωB97M-V": 112.6, "PBE0-D3(BJ)": 96.1, "r²SCAN-D4": 57.0, "LC-ωPBE-D3(BJ)": 131.9, "ωB97M-V in C-PCM": 122.4}], "agreement": {"margin": 4.0, "all methods": {"on_each_member's_sign": {"agree": 3, "disagree": 0}, "on_each_pair's_order": {"agree": 1, "disagree": 1, "too_close_to_tell": 1}}, "PBE0-D3(BJ) against ωB97M-V": {"on_each_member's_sign": {"agree": 3, "disagree": 0}, "on_each_pair's_order": {"agree": 3, "disagree": 0}, "mean_difference": -8.57, "mean_absolute_difference_as_percent_of_the_mean_size": 13.8, "mean_absolute_difference_in_changes_between_members_as_percent_of_their_mean_size": 36.4}, "r²SCAN-D4 against ωB97M-V": {"on_each_member's_sign": {"agree": 3, "disagree": 0}, "on_each_pair's_order": {"agree": 2, "disagree": 1}, "mean_difference": -29.3, "mean_absolute_difference_as_percent_of_the_mean_size": 37.5, "mean_absolute_difference_in_changes_between_members_as_percent_of_their_mean_size": 98.3}, "LC-ωPBE-D3(BJ) against ωB97M-V": {"on_each_member's_sign": {"agree": 3, "disagree": 0}, "on_each_pair's_order": {"agree": 3, "disagree": 0}, "mean_difference": 22.2, "mean_absolute_difference_as_percent_of_the_mean_size": 28.4, "mean_absolute_difference_in_changes_between_members_as_percent_of_their_mean_size": 28.9}, "ωB97M-V in C-PCM against ωB97M-V": {"on_each_member's_sign": {"agree": 3, "disagree": 0}, "on_each_pair's_order": {"agree": 2, "disagree": 0, "too_close_to_tell": 1}, "mean_difference": 11.5, "mean_absolute_difference_as_percent_of_the_mean_size": 14.7, "mean_absolute_difference_in_changes_between_members_as_percent_of_their_mean_size": 7.7}}}, {"quantity": "the path's highest free energy above the separate reactants at 25 °C, in kJ/mol", "methods_and_checks": ["Each cluster is a free molecule, whose name gives the bond that breaks after a dash, or as atoms 1 and 2 of its SMILES, and one step's rate isn't a film's etch rate. The functionals' values are def2-TZVPD single points by PySCF 2.15.1, in SMD water unless another continuum is named, on B3LYP-D4's structures, which a learned potential proposed, and with B3LYP-D4's vibrations. Any CCSD(T) is Psi4 1.11's DLPNO, with MP2's correction to the basis limit and ωB97M-V's solvation. The separate reactants are the cluster alone, and the etchant with its waters, each at 1 mol/L but for water, which is pure. Every method's barrier is along the path whose top is the lowest found by ωB97M-V, though it may start from a minimum beside that path, and every method's highest free energy is on that same path, which needn't be the lowest by the other methods. These calculations missed their check against measurements. ωB97M-V's barriers are 13 kJ/mol (17%) off on average for molecules in water, and order 49 of 53 clearly different pairs rightly, but its differences are about as far off as the measured ones are large. Against films' etch rates it's 27 kJ/mol (30%) off for Si, Ge and their compounds, and 44 (54%) too low for metals' oxides. It orders only 24 of 35 clear pairs of films rightly, and wrongly makes nitride faster than silica in dilute HF, and Ge slower than Si in H₂O₂.", "In our oxidations by peroxides, ωB97M-V is on average 14 kJ/mol (about 12% of the barrier) above CCSD(T) at 100 highest saddles whose O–O is over 1.7 Å, by up to 49, but on average level with it at 292 shorter ones. So a barrier with a long O–O is probably too high, and its choice between two mechanisms with unlike O–O lengths is unreliable.", "The products' complex is the lowest oxidised form that was found, which may lie further steps beyond the last saddle."], "members": [{"member": "Si(SiH₃)F₂–SiH₃", "ωB97M-V": 58.2, "PBE0-D3(BJ)": 45.7, "r²SCAN-D4": 28.0, "LC-ωPBE-D3(BJ)": 74.0, "CCSD(T)": 60.0, "ωB97M-V in C-PCM": 72.2}, {"member": "Ge(SiH₃)F₂–SiH₃", "ωB97M-V": 63.4, "PBE0-D3(BJ)": 66.7, "r²SCAN-D4": 61.3, "LC-ωPBE-D3(BJ)": 94.9, "ωB97M-V in C-PCM": 74.1}, {"member": "Ge(GeH₃)F₂–GeH₃", "ωB97M-V": 112.6, "PBE0-D3(BJ)": 96.1, "r²SCAN-D4": 57.0, "LC-ωPBE-D3(BJ)": 131.9, "ωB97M-V in C-PCM": 122.4}], "agreement": {"margin": 4.0, "all methods": {"on_each_member's_sign": {"agree": 3, "disagree": 0}, "on_each_pair's_order": {"agree": 1, "disagree": 1, "too_close_to_tell": 1}}, "PBE0-D3(BJ) against ωB97M-V": {"on_each_member's_sign": {"agree": 3, "disagree": 0}, "on_each_pair's_order": {"agree": 3, "disagree": 0}, "mean_difference": -8.57, "mean_absolute_difference_as_percent_of_the_mean_size": 13.8, "mean_absolute_difference_in_changes_between_members_as_percent_of_their_mean_size": 36.4}, "r²SCAN-D4 against ωB97M-V": {"on_each_member's_sign": {"agree": 3, "disagree": 0}, "on_each_pair's_order": {"agree": 2, "disagree": 1}, "mean_difference": -29.3, "mean_absolute_difference_as_percent_of_the_mean_size": 37.5, "mean_absolute_difference_in_changes_between_members_as_percent_of_their_mean_size": 98.3}, "LC-ωPBE-D3(BJ) against ωB97M-V": {"on_each_member's_sign": {"agree": 3, "disagree": 0}, "on_each_pair's_order": {"agree": 3, "disagree": 0}, "mean_difference": 22.2, "mean_absolute_difference_as_percent_of_the_mean_size": 28.4, "mean_absolute_difference_in_changes_between_members_as_percent_of_their_mean_size": 28.9}, "ωB97M-V in C-PCM against ωB97M-V": {"on_each_member's_sign": {"agree": 3, "disagree": 0}, "on_each_pair's_order": {"agree": 2, "disagree": 0, "too_close_to_tell": 1}, "mean_difference": 11.5, "mean_absolute_difference_as_percent_of_the_mean_size": 14.7, "mean_absolute_difference_in_changes_between_members_as_percent_of_their_mean_size": 7.7}}}, {"quantity": "the free energy of the whole reaction with the neutral reagent, between separate molecules with no explicit water at 25 °C, in kJ/mol", "methods_and_checks": ["Each cluster is a free molecule, whose name gives the bond that breaks after a dash, or as atoms 1 and 2 of its SMILES, and one step's rate isn't a film's etch rate. The functionals' values are def2-TZVPD single points by PySCF 2.15.1, in SMD water unless another continuum is named, on B3LYP-D4's structures, which a learned potential proposed, and with B3LYP-D4's vibrations. Any CCSD(T) is Psi4 1.11's DLPNO, with MP2's correction to the basis limit and ωB97M-V's solvation. The separate reactants are the cluster alone, and the etchant with its waters, each at 1 mol/L but for water, which is pure.", "Against eight measured equilibria, ωB97M-V's net reactions are 28 kJ/mol (109%) too favourable for the four in which HF replaces a borate's OH, and 6 (47%) off on average for the rest."], "members": [{"member": "Si(SiH₃)F₂–SiH₃", "ωB97M-V": -553.1, "PBE0-D3(BJ)": -524.6, "r²SCAN-D4": -532.9, "LC-ωPBE-D3(BJ)": -543.3, "CCSD(T)": -561.4, "ωB97M-V in C-PCM": -553.8}, {"member": "Ge(SiH₃)F₂–SiH₃", "ωB97M-V": -452.8, "PBE0-D3(BJ)": -428.8, "r²SCAN-D4": -434.6, "LC-ωPBE-D3(BJ)": -447.9, "CCSD(T)": -459.4, "ωB97M-V in C-PCM": -452.3}, {"member": "Ge(GeH₃)F₂–GeH₃", "ωB97M-V": -379.0, "PBE0-D3(BJ)": -360.0, "r²SCAN-D4": -363.2, "LC-ωPBE-D3(BJ)": -379.4, "CCSD(T)": -383.7, "ωB97M-V in C-PCM": -372.8}], "agreement": {"margin": 4.0, "all methods": {"on_each_member's_sign": {"agree": 3, "disagree": 0}, "on_each_pair's_order": {"agree": 3, "disagree": 0}}, "PBE0-D3(BJ) against ωB97M-V": {"on_each_member's_sign": {"agree": 3, "disagree": 0}, "on_each_pair's_order": {"agree": 3, "disagree": 0}, "mean_difference": 23.8, "mean_absolute_difference_as_percent_of_the_mean_size": 5.2, "mean_absolute_difference_in_changes_between_members_as_percent_of_their_mean_size": 5.5}, "r²SCAN-D4 against ωB97M-V": {"on_each_member's_sign": {"agree": 3, "disagree": 0}, "on_each_pair's_order": {"agree": 3, "disagree": 0}, "mean_difference": 18.1, "mean_absolute_difference_as_percent_of_the_mean_size": 3.9, "mean_absolute_difference_in_changes_between_members_as_percent_of_their_mean_size": 2.5}, "LC-ωPBE-D3(BJ) against ωB97M-V": {"on_each_member's_sign": {"agree": 3, "disagree": 0}, "on_each_pair's_order": {"agree": 3, "disagree": 0}, "mean_difference": 4.77, "mean_absolute_difference_as_percent_of_the_mean_size": 1.1, "mean_absolute_difference_in_changes_between_members_as_percent_of_their_mean_size": 5.9}, "CCSD(T) against ωB97M-V": {"on_each_member's_sign": {"agree": 3, "disagree": 0}, "on_each_pair's_order": {"agree": 3, "disagree": 0}, "mean_difference": -6.53, "mean_absolute_difference_as_percent_of_the_mean_size": 1.4, "mean_absolute_difference_in_changes_between_members_as_percent_of_their_mean_size": 2.1}, "ωB97M-V in C-PCM against ωB97M-V": {"on_each_member's_sign": {"agree": 3, "disagree": 0}, "on_each_pair's_order": {"agree": 3, "disagree": 0}, "mean_difference": 2.0, "mean_absolute_difference_as_percent_of_the_mean_size": 0.5, "mean_absolute_difference_in_changes_between_members_as_percent_of_their_mean_size": 4.0}}}]}